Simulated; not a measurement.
{"formula": "SrReN3", "space_group": "C2/c", "property": "relaxed structure and formation energy", "method": {"name": "r²SCAN", "program": "our DFT code", "known_error": "On compounds other than oxides and halides in our tests, it missed measured formation enthalpies by 0.06 eV per atom and volumes by 1.6% on average. Its competing phases and elements may have used any of our builds. Put on one zero, their energies agreed within 0.13 meV per atom in nine of ten, but about one magnetic run in fifty ended in another state."}, "notes": ["A learned potential took the relaxation's first steps, and DFT finished it. No distortion of lower symmetry was looked for, except any that an order of spins or orbitals brings, so the crystal may be unstable against one.", "The values with spin–orbit coupling rest on a further run, with no atom moved. All the others leave it out. In our tests on six compounds, our DFT code and VASP differed by 0.01 eV per atom on average in the coupling's effect on the formation energy.", "The hull is built from a list of measured and predicted phases of these elements, in the same method. Most of those were relaxed by a learned potential and then loosely by DFT, which in a few left the potential's cell as it was.", "In our tests the cohesive energies of 22 transition metals missed by 0.4 eV per atom on average, and a compound carries its elements' errors in proportion.", "A label such as Sr1 counts that element's sites, in the structure's order.", "The formation energy is relative to fcc Sr (ferromagnetic in r²SCAN, unlike the real metal; the moments lower that metal by about 8 meV per Sr atom), hcp Re and N₂ molecules.", "Our list of phases has no other structure of this formula, so none was compared.", "The relaxed crystal is itself among the listed phases, one from the Materials Project.", "The gap in r²SCAN is typically 20 to 30% too narrow, by our tests."], "structure": {"cell": {"a": 10.963, "b": 10.417, "c": 6.166, "beta": 106.34}, "sites": [["Sr", "4e", 0, 0.0921, 0.25], ["Sr", "4e", 0, 0.6829, 0.25], ["Re", "8f", 0.2103, 0.4136, 0.2527], ["N", "8f", 0.1242, 0.1085, 0.6663], ["N", "8f", 0.1372, 0.2679, 0.1664], ["N", "8f", 0.1547, 0.48, 0.4964]], "relaxed_in": "r²SCAN", "before_relaxation": {"source": "a calculated one from the Materials Project", "space_group": "C2/c", "cell": {"a": 10.995, "b": 10.432, "c": 6.188, "beta": 106.34}, "sites": [["Sr", "4e", 0, 0.0921, 0.25], ["Sr", "4e", 0, 0.682, 0.25], ["Re", "8f", 0.2106, 0.4135, 0.2527], ["N", "8f", 0.1234, 0.1087, 0.6659], ["N", "8f", 0.1377, 0.267, 0.1655], ["N", "8f", 0.1543, 0.4796, 0.4963]]}}, "values": {"formation_energy_eV_per_atom": -0.691, "energy_above_hull_meV_per_atom": 0, "cohesive_energy_eV_per_atom": 5.43, "band_gap_eV": 2.33, "gap_is_direct": false, "least_direct_gap_eV": 2.38, "density_g_per_cm3": 6.21, "volume_Å3_per_atom": 16.89, "magnetic_order": "none", "formation_energy_with_spin_orbit_eV_per_atom": -0.675, "band_gap_with_spin_orbit_eV": 2.29, "least_direct_gap_with_spin_orbit_eV": 2.33, "dimensions_of_bonding": 3, "is_polar": false, "nearest_neighbours_Å": {"Re–N": 1.73, "Sr–N": 2.51}, "neighbours": {"Sr1": "6 N (2 at 2.51, 2 at 2.55 and 2 at 2.62 Å) [SrN₆ octahedron, angles 74 to 100°]", "Sr2": "8 N at 2.64 to 3.11 Å", "Re": "4 N at 1.73 to 1.90 Å [ReN₄ tetrahedron, uneven bonds, angles 104 to 112°]", "N1": "1 Re at 1.76 Å and 3 Sr (1 at 2.55, 1 at 2.62 and 1 at 2.69 Å)", "N2": "1 Re at 1.73 Å and 2 Sr at 2.51 and 2.64 Å", "N3": "2 Re at 1.89 and 1.90 Å (141° apart) and 2 Sr at 2.86 and 3.11 Å"}, "shortest_distances_of_other_pairs_Å": {"Sr–Re": 3.45, "Re–Re": 3.57, "Sr–Sr": 3.63}, "lowest_mixture_of_other_formulas": [{"formula": "SrRe2N4", "space_group": "Cmm2", "share_of_atoms": 0.525, "formation_energy_eV_per_atom": -0.675, "structure_is_from": "our own calculations"}, {"formula": "Sr5Re2N7", "space_group": "P-1", "share_of_atoms": 0.35, "formation_energy_eV_per_atom": -0.956, "structure_is_by_analogy": true}, {"formula": "N2", "space_group": "Pa-3", "share_of_atoms": 0.125, "formation_energy_eV_per_atom": -0.016, "structure_is_from": "the Materials Project"}], "energy_above_that_mixture_meV_per_atom": 0}, "notes_on_the_results": {"notes": ["Through its 6 N, Sr1 shares edges with 5 Sr, and corners with 6 Re. Through its 8 N, Sr2 shares edges with 5 Sr and 4 Re, and corners with 4 Re. Through its 4 N, Re shares edges with 2 Sr, and corners with 5 Sr and 2 Re (Re–N–Re 141°).", "No moments survive from a start with parallel spins.", "The band gap is indirect, from a point near k = (0.11, 0.93, −0.17) to a point near k = (0.52, 0, −0.11). The least direct gap lies at a point near k = (0.99, 0.05, −0.13). Here k is in the reciprocal axes of the conventional cell."]}, "run_times": {"relaxation_and_ground_state": ["The learned potential PET-MAD, first guess at the structure, which DFT may not use (20 atoms): 15 s on 4 vCPUs (Intel Xeon).", "Our DFT code, r²SCAN single point, 3 runs (20 atoms): from 7 s (24 k-points) to 31 s (120 k-points) on 4 vCPUs (Intel Xeon), summing to 62 s.", "Our DFT code, r²SCAN relaxation (20 atoms, 36 k-points, 7 steps): 21 s on 4 vCPUs (Intel Xeon 6975P-C).", "Our DFT code, r²SCAN single point with band energies, 5 runs (20 atoms, 36 k-points): from 12 s (bands at 15 k-points) to 56 s (bands at 30 k-points) on 4 vCPUs, summing to 2.9 min.", "Our DFT code, r²SCAN+SOC single point with band energies (20 atoms, 24 k-points, bands at 15 k-points): 66 s on 4 vCPUs (Intel Xeon Platinum 8375C).", "Together these used 23 vCPU-minutes."]}}